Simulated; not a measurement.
{"formula": "C40H16Br2N8O2", "space_group": "C2", "property": "electric field gradients and quadrupole couplings", "method": {"name": "r²SCAN+rVV10", "program": "dft", "known_error": "In our tests on 74 crystals, 83 quadrupole couplings of various elements lay typically 10% from the measured ones, and within 25% four times in five, though small ones can be far off."}, "notes": ["The gradients are for atoms at rest. Vzz is the tensor's principal value of largest size. A coupling is the size of eQVzz/h, for the isotope's tabulated quadrupole moment Q (Stone, IAEA, INDC(NDS)-0833, 2021). A site's number counts its element's sites in the structure's order.", "Our tests had no ²H, and no ¹⁴N in a molecule. Where water or a CH₃, NH₃ or NH₄ group turns, a measured coupling is an average, and can be far smaller."], "caution": "The crystal's structure or ground state is in some doubt; see the notes after the results.", "structure": {"cell": {"a": 26.279, "b": 7.173, "c": 8.774, "beta": 100.85}, "sites": [["C", "4c", 0.0285, 0, 0.0074], ["C", "4c", 0.0417, 0.8378, 0.2622], ["C", "4c", 0.0509, 0.0845, 0.8934], ["C", "4c", 0.0615, 0.9215, 0.1389], ["C", "4c", 0.0739, 0.7793, 0.3949], ["C", "4c", 0.0873, 0.2886, 0.4325], ["C", "4c", 0.0904, 0.4132, 0.1767], ["C", "4c", 0.0929, 0.5453, 0.9235], ["C", "4c", 0.1051, 0.0782, 0.8996], ["C", "4c", 0.116, 0.3448, 0.3188], ["C", "4c", 0.1165, 0.9295, 0.1511], ["C", "4c", 0.1192, 0.4793, 0.0701], ["C", "4c", 0.1279, 0.7985, 0.4077], ["C", "4c", 0.1371, 0.0032, 0.026], ["C", "4c", 0.1494, 0.8674, 0.2885], ["C", "4c", 0.1707, 0.3381, 0.3549], ["C", "4c", 0.1739, 0.4772, 0.1076], ["C", "4c", 0.1959, 0.2659, 0.5007], ["C", "4c", 0.1993, 0.4046, 0.2487], ["C", "4c", 0.204, 0.5516, 0.0036], ["H", "4c", 0.0003, 0.821, 0.2522], ["H", "4c", 0.0373, 0.2093, 0.6948], ["H", "4c", 0.0485, 0.414, 0.1505], ["H", "4c", 0.0585, 0.7192, 0.4901], ["H", "4c", 0.121, 0.1382, 0.8051], ["H", "4c", 0.1787, 0.0041, 0.0329], ["H", "4c", 0.1911, 0.8761, 0.2978], ["H", "4c", 0.2411, 0.4035, 0.2761], ["O", "4c", 0.0193, 0.1765, 0.7794], ["N", "4c", 0.0655, 0.2484, 0.5299], ["N", "4c", 0.0709, 0.594, 0.8035], ["N", "4c", 0.2154, 0.2069, 0.6201], ["N", "4c", 0.2292, 0.6146, 0.9217], ["Br", "4c", 0.1704, 0.7211, 0.5961]], "relaxed_in": "r²SCAN+rVV10", "starting_structure": "a measured one from the Crystallography Open Database"}, "values": {"sites": {"C1": {"Vzz_1e21_V_per_m2": 1.17, "asymmetry": 0.78}, "C2": {"Vzz_1e21_V_per_m2": 3.05, "asymmetry": 0.2}, "C3": {"Vzz_1e21_V_per_m2": -3.37, "asymmetry": 0.09}, "C4": {"Vzz_1e21_V_per_m2": 2.64, "asymmetry": 0.13}, "C5": {"Vzz_1e21_V_per_m2": 2.61, "asymmetry": 0.42}, "C6": {"Vzz_1e21_V_per_m2": -3.39, "asymmetry": 0.08}, "C7": {"Vzz_1e21_V_per_m2": 3.24, "asymmetry": 0.31}, "C8": {"Vzz_1e21_V_per_m2": -3.11, "asymmetry": 0.02}, "C9": {"Vzz_1e21_V_per_m2": 2.31, "asymmetry": 0.42}, "C10": {"Vzz_1e21_V_per_m2": -1.88, "asymmetry": 0.45}, "C11": {"Vzz_1e21_V_per_m2": 2.46, "asymmetry": 0.13}, "C12": {"Vzz_1e21_V_per_m2": -1.86, "asymmetry": 0.63}, "C13": {"Vzz_1e21_V_per_m2": -3.36, "asymmetry": 0.65}, "C14": {"Vzz_1e21_V_per_m2": 2.91, "asymmetry": 0.21}, "C15": {"Vzz_1e21_V_per_m2": 2.27, "asymmetry": 0.08}, "C16": {"Vzz_1e21_V_per_m2": -1.84, "asymmetry": 0.48}, "C17": {"Vzz_1e21_V_per_m2": -1.83, "asymmetry": 0.46}, "C18": {"Vzz_1e21_V_per_m2": -3.22, "asymmetry": 0.03}, "C19": {"Vzz_1e21_V_per_m2": 3.51, "asymmetry": 0.41}, "C20": {"Vzz_1e21_V_per_m2": -3.31, "asymmetry": 0.04}, "H1": {"Vzz_1e21_V_per_m2": 2.84, "asymmetry": 0.07, "isotope": "2H", "quadrupole_coupling_size_MHz": 0.196, "highest_NQR_line_MHz": 0.15}, "H2": {"Vzz_1e21_V_per_m2": 3.28, "asymmetry": 0.15, "isotope": "2H", "quadrupole_coupling_size_MHz": 0.227, "highest_NQR_line_MHz": 0.179}, "H3": {"Vzz_1e21_V_per_m2": 2.78, "asymmetry": 0.08, "isotope": "2H", "quadrupole_coupling_size_MHz": 0.192, "highest_NQR_line_MHz": 0.148}, "H4": {"Vzz_1e21_V_per_m2": 2.83, "asymmetry": 0.07, "isotope": "2H", "quadrupole_coupling_size_MHz": 0.195, "highest_NQR_line_MHz": 0.15}, "H5": {"Vzz_1e21_V_per_m2": 2.84, "asymmetry": 0.08, "isotope": "2H", "quadrupole_coupling_size_MHz": 0.196, "highest_NQR_line_MHz": 0.151}, "H6": {"Vzz_1e21_V_per_m2": 2.81, "asymmetry": 0.07, "isotope": "2H", "quadrupole_coupling_size_MHz": 0.194, "highest_NQR_line_MHz": 0.149}, "H7": {"Vzz_1e21_V_per_m2": 2.81, "asymmetry": 0.07, "isotope": "2H", "quadrupole_coupling_size_MHz": 0.194, "highest_NQR_line_MHz": 0.149}, "H8": {"Vzz_1e21_V_per_m2": 2.77, "asymmetry": 0.08, "isotope": "2H", "quadrupole_coupling_size_MHz": 0.191, "highest_NQR_line_MHz": 0.148}, "O": {"Vzz_1e21_V_per_m2": 14.8, "asymmetry": 0.63, "isotope": "17O", "quadrupole_coupling_size_MHz": 9.15, "highest_NQR_line_MHz": 2.57}, "N1": {"Vzz_1e21_V_per_m2": -7.67, "asymmetry": 0.05, "isotope": "14N", "quadrupole_coupling_size_MHz": 3.79, "highest_NQR_line_MHz": 2.89}, "N2": {"Vzz_1e21_V_per_m2": -8.73, "asymmetry": 0.05, "isotope": "14N", "quadrupole_coupling_size_MHz": 4.31, "highest_NQR_line_MHz": 3.29}, "N3": {"Vzz_1e21_V_per_m2": -8.51, "asymmetry": 0.07, "isotope": "14N", "quadrupole_coupling_size_MHz": 4.2, "highest_NQR_line_MHz": 3.23}, "N4": {"Vzz_1e21_V_per_m2": -8.45, "asymmetry": 0.03, "isotope": "14N", "quadrupole_coupling_size_MHz": 4.18, "highest_NQR_line_MHz": 3.17}, "Br": {"Vzz_1e21_V_per_m2": 73.3, "asymmetry": 0.14, "Vzz_axis": "towards a neighbouring C", "isotope": "79Br", "quadrupole_coupling_size_MHz": 547, "highest_NQR_line_MHz": 274}}}, "ground_state": {"method": "r²SCAN+rVV10", "program": "dft", "energy_above_hull_meV_per_atom": 369, "magnetic_order": "none"}, "notes_on_the_results": {"notes": ["Among the atoms of Br, Vzz lies along 2 different directions.", "By Löwdin's projections, Br's p orbital along the axis of Vzz holds 1.19 electrons, and the two across it 1.94 each on average. These counts move charge from anions to cations, so they compare only between sites with like neighbours, and to about 0.03 electron. In our tests such counts followed large changes of a gradient, but not always those of about 10%.", "The remaining notes are on the crystal's structure and ground state.", "In our tests on crystals of molecules, so narrow a gap in r²SCAN+rVV10 was typically 25 to 40% narrower than HSE06's, which may itself be too narrow."]}, "run_times": {"this_property": ["r²SCAN+rVV10 single point with electric field gradients (68 atoms, 64 k-points): 59 s on 16 vCPUs (Intel Xeon).", "r²SCAN+rVV10 single point (68 atoms, 64 k-points): 2.5 min on 16 vCPUs (Intel Xeon).", "Together these used 56 vCPU-minutes."]}}